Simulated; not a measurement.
{"molecule": "HfCp(NMe2)", "what": "How (cyclopentadienyl)(dimethylamido)hafnium ionises, takes up an electron and breaks into ions, in the gas", "formula": "C7H11HfN", "ligands": {"Cp": "cyclopentadienyl", "NMe2": "dimethylamido"}, "about": "Each species is calculated as one molecule in vacuum, in its lowest form found. Molecules are chosen to fill series, and some have never been made.", "series": ["The ions of MCp(NMe2), in the gas", "The ions of Hf(NMe2)X, in the gas", "The ions of HfCpX, in the gas", "The ions of HfCp₂₋ₙ(NMe2)ₙ, in the gas", "The ions of HfCp(NMe2)ₙ, in the gas", "Ions by the loss of Cp from MCp(NMe2), in the gas", "Ions by the loss of X from Hf(NMe2)X, in the gas", "Ions by the loss of Cp from HfCpX, in the gas", "Ions by the loss of Cp from HfCp(NMe2)ₙ, in the gas", "Ions by the loss of NMe2 from MCp(NMe2), in the gas", "Ions by the loss of NMe2 from Hf(NMe2)X, in the gas", "Ions by the loss of X from HfCpX, in the gas", "Ions by the loss of NMe2 from HfCp(NMe2)ₙ, in the gas"], "method": {"program": "PySCF 2.15.1, with density fitting. Our own code converges most of its orbitals, by direct minimisation, moves the atoms, and does some of its sums in a faster order.", "structures": "Relaxed in ωB97X-D3(BJ) and def2-TZVP (def2-SVP on C and H past 12 atoms), with core potentials beyond Kr, and with diffuse s and p functions for an anion. Differences of its forces gave the harmonic vibrations. Hirshfeld's charges and spins rest on spherical, spin-restricted Hartree–Fock atoms in their ground configurations, with fractional fillings.", "search": "A neutral's shapes, conformers and spins were searched with the learned potential OrbMol-v2, and then with DFT. Each ion was relaxed in its likely spins, first in def2-SVP, from the neutral's structure, from forms that the potential proposed and, with up to 8 atoms, from stretched and bent ones. NMe2⁺ also started with a hydrogen moved on to the radical's N, O or S. An ion is given in the lowest form that any start reached, even if its bonds changed. Other isomers weren't searched for, and may lie lower.", "energies": "Differences of single points on those structures, with all electrons and scalar relativity (X2C), in x2c-TZVPPall with diffuse s, p and d functions (on H, x2c-TZVPall with a diffuse s). Each electronic state is the lowest found in ωB97X-D3(BJ), and the other methods start from it. Open shells are unrestricted, and so is a singlet where that was found to lower it. The main method is ωB97M-V, whose VV10 term is added after convergence, and B2GP-PLYP is a double hybrid. Each species has the spin that is lowest in ωB97M-V, unless all three other functionals put another lower. PBE0, and r²SCAN more so, tend to spread a hole or an extra electron too widely, which makes such ions too stable. An anion counts only if it holds its electron, in ωB97M-V and at its own structure, since the energy of one that doesn't depends on the basis.", "CCSD(T)": "On BHandHLYP's determinant of the same state, in x2c-QZVPPall with diffuse s to f functions (on H, x2c-TZVPPall with diffuse s and p). The empty orbitals are cut to the natural ones with fillings over about 10⁻⁴, and MP2 adds the rest. The valence is correlated, with the outer core of groups 1 to 12 and the filled d shell of groups 13 and 14. It isn't extrapolated to a complete basis.", "shared_terms": "Every method's value includes the same spin–orbit shift, from two-component X2C with Boettger's screening, in a split-valence basis, with 30% exact and 70% non-collinear Slater exchange, whose spin part is scaled where a transition metal's spin would otherwise change. In tests that scaling itself lowered a state by up to 0.14 eV (2% of an ionisation energy), and which states had it isn't recorded. The shift can also miss much of a degenerate level's lowering, which matters most in small radicals of heavy metals. Adiabatic values and thresholds are for 0 K, with the same unscaled zero-point energies. Vertical ones have none. An affinity is positive where the anion lies below the neutral.", "neutrals_whose_search_was_refined_in_PBE0-D3(BJ)_in_dft": ["Hf(NMe2)", "Cp", "NMe2"]}, "checks_against_measurements": ["On 24 measured vertical ionisation energies of transition metals' compounds (d⁰ and d¹⁰ halides and oxides, metallocenes and two carbonyls), ωB97M-V is off by a mean of 0.22 eV (2.3%), which passes the limit of 5% that was set beforehand, as do its trends. It had no case like this one, so this counts as unchecked.", "On 23 measured adiabatic ionisation energies of transition metals' compounds (small oxides, carbonyls, Cp compounds and three monofluorides), ωB97M-V is off by a mean of 0.22 eV (2.9%), which passes the limit of 5% that was set beforehand, as do its trends. It had no case like this one, so this counts as unchecked.", "On 36 measured adiabatic electron affinities of transition metals' compounds (mostly oxides and carbonyls, with only two halides), ωB97M-V is off by a mean of 0.20 eV (9.8%), which passes the limit of 12% that was set beforehand, as do its trends. It had no case like this one, so this counts as unchecked.", "On 14 measured vertical detachment energies (two thirds of them of metal halides' closed-shell anions), ωB97M-V is off by a mean of 0.13 eV (2.7%), but that is too few to judge. It gave no value for 1 more. Its mean signed error is -2.0%, and its largest is 0.22 eV. Its differences between related molecules are 17% off, and 5 of the 5 that are clearly not zero have the right sign. The other methods' mean errors are PBE0-D3(BJ) 11.1% on 14, r²SCAN-D4 15.0% on 14, B2GP-PLYP-D3(BJ) 5.4% on 14, CCSD(T) 1.2% on 14.", "On 16 measured thresholds of dissociative ionisation (of halomethanes, three hydrides and three carbonyls), ωB97M-V is off by a mean of 0.25 eV (2.1%), which passes the limit of 3% that was set beforehand, as do its trends. It had no case like this one, so this counts as unchecked.", "Vertical affinities and the other thresholds have no check of their own."], "check_of_the_search": "120 of these molecules, of up to 25 atoms, were drawn at random and calculated again from other starts, with twice the search. Of 63 main-group ones, 59 kept their ionisation energies and adiabatic affinity within 0.05 eV (about 0.5% of an ionisation energy), and in 1 a value changed by over 0.2 eV or only one search found the ion. Of 57 with a transition metal, 54 kept their ionisation energies and adiabatic affinity within 0.05 eV (about 0.5% of an ionisation energy), and in none a value changed by over 0.2 eV or only one search found the ion.", "check_in_a_second_code": "Psi4 1.11 repeated ωB97M-V's single points for 56 small molecules drawn at random, from its own first guess and with no search for the electronic state. Of 99 adiabatic ionisation energies and affinities, 88 agree within 0.02 eV (about 0.2% of an ionisation energy, or 1% of an affinity), and 9 differ by over 0.1 eV. In 8 of those Psi4's total energies are the higher, as they would be if it stopped in a higher state. The median difference is 0.3 meV. ", "doubts": ["Some of these results are doubtful; see the notes after them."], "ionisation": {"vertical_ionisation_energy": {"eV": {"ωB97M-V": 6.13, "PBE0-D3(BJ)": 6.03, "r²SCAN-D4": 6.13, "B2GP-PLYP-D3(BJ)": 5.96, "CCSD(T)": 6.08}, "agreement": "They agree on its sign, and span 0.17 eV (3% of ωB97M-V's).", "of_which_eV": {"spin–orbit": 0.08}}, "adiabatic_ionisation_energy": {"the_ion_is": "rearranged", "eV": {"ωB97M-V": 5.54, "PBE0-D3(BJ)": 5.34, "r²SCAN-D4": 5.33, "B2GP-PLYP-D3(BJ)": 5.36, "CCSD(T)": 5.51}, "agreement": "They agree on its sign, and span 0.21 eV (4% of ωB97M-V's).", "of_which_eV": {"zero-point": 0.05, "spin–orbit": 0.04}}, "the_ion's_relaxation_from_the_neutral's_structure_in_ωB97M-V_eV": -0.6, "the_orbital_that_is_emptied_in_ωB97M-V": {"percent_on": {"Hf 6s": 49, "Hf 5d": 44}, "rms_radius_Å": 1.9, "note": "One of the two states is a broken-symmetry singlet, which can make this orbital too local.", "without_that_electron_it_is_a": "doublet"}, "notes": ["HfCp(NMe2)⁺ has 1 new Hf–C contact at a bonding distance (2.59 Å) and 1 new Hf–H contact at a bonding distance (2.31 Å).", "A spectrum is unlikely to show the adiabatic value, since that form is so unlike the neutral, and a barrier may lie between them."]}, "attachment": {"vertical_electron_affinity": {"eV": {"ωB97M-V": 0.21, "PBE0-D3(BJ)": 0.27, "r²SCAN-D4": 0.33, "B2GP-PLYP-D3(BJ)": 0.24, "CCSD(T)": 0.38}, "agreement": "They agree on its sign, and span 0.17 eV (81% of ωB97M-V's).", "of_which_eV": {"spin–orbit": 0.02}}, "adiabatic_electron_affinity": {"eV": {"ωB97M-V": 0.27, "PBE0-D3(BJ)": 0.33, "r²SCAN-D4": 0.39, "B2GP-PLYP-D3(BJ)": 0.33}, "agreement": "They agree on its sign, and span 0.12 eV (44% of ωB97M-V's).", "no_value": {"CCSD(T)": "Its run crashed, or ran out of time or memory."}, "of_which_eV": {"zero-point": 0.07, "spin–orbit": -0.01}}, "anion's_vertical_detachment_energy": {"eV": {"ωB97M-V": 0.29, "PBE0-D3(BJ)": 0.34, "r²SCAN-D4": 0.38, "B2GP-PLYP-D3(BJ)": 0.35}, "agreement": "They agree on its sign, and span 0.09 eV (31% of ωB97M-V's).", "no_value": {"CCSD(T)": "Its run crashed, or ran out of time or memory."}, "of_which_eV": {"spin–orbit": 0.0}}, "the_ion's_relaxation_from_the_neutral's_structure_in_ωB97M-V_eV": -0.02, "the_extra_electron's_orbital_in_the_relaxed_anion_in_ωB97M-V": {"percent_on": {"Hf 5d": 77, "C 2p": 12, "Hf 6s": 6}, "rms_radius_Å": 1.8, "note": "One of the two states is a broken-symmetry singlet, which can make this orbital too local.", "without_that_electron_it_is_a": "singlet"}}, "breaking": {"a_threshold_is": "The least energy that an electron has to bring, for two parts at rest in their lowest forms. An ion can appear later than that, since no barrier or rate of breaking is calculated, and attachment happens only at the molecule's resonances, which aren't calculated either. A negative threshold means that the step gives out energy. To break a bond into neutrals or an ion pair, an electron usually has to excite the molecule first, which can take several eV more than the energy given. Only the breaks that are listed were calculated, and another, such as one within a ligand or the loss of H2 or HX, may need less.", "breaks": [{"parts": [{"species": "Hf(NMe2)", "name": "(dimethylamido)hafnium", "spins": {"Hf(NMe2)": "doublet", "Hf(NMe2)⁺": "singlet"}, "in_ωB97M-V_eV": {"adiabatic ionisation energy": 5.9}, "notes": ["The lowest form found of Hf(NMe2)⁻ doesn't hold its electron in ωB97M-V."]}, {"species": "Cp", "name": "cyclopentadienyl radical", "spins": {"Cp": "doublet", "Cp⁺": "triplet", "Cp⁻": "singlet"}, "in_ωB97M-V_eV": {"adiabatic ionisation energy": 8.32, "adiabatic electron affinity": 1.78}}], "thresholds": [{"bond dissociation energy at 0 K": "HfCp(NMe2) → Hf(NMe2) + Cp", "eV": {"ωB97M-V": 4.18, "PBE0-D3(BJ)": 4.16, "r²SCAN-D4": 4.17, "B2GP-PLYP-D3(BJ)": 4.25, "CCSD(T)": 4.17}, "agreement": "They agree on its sign, and span 0.09 eV (2% of ωB97M-V's).", "of_which_eV": {"zero-point": -0.16, "spin–orbit": -0.08}}, {"dissociative ionisation": "e⁻ + HfCp(NMe2) → Hf(NMe2)⁺ + Cp + 2 e⁻", "eV": {"ωB97M-V": 10.08, "PBE0-D3(BJ)": 10.06, "r²SCAN-D4": 10.05, "B2GP-PLYP-D3(BJ)": 10.05, "CCSD(T)": 10.1}, "agreement": "They agree on its sign, and span 0.05 eV (0% of ωB97M-V's).", "of_which_eV": {"zero-point": -0.14, "spin–orbit": 0.03}, "dissociation_energy_of_HfCp(NMe2)⁺_into_these_in_ωB97M-V_eV": 4.54}, {"dissociative ionisation": "e⁻ + HfCp(NMe2) → Hf(NMe2) + Cp⁺ + 2 e⁻", "eV": {"ωB97M-V": 12.5, "PBE0-D3(BJ)": 12.4, "r²SCAN-D4": 12.37, "B2GP-PLYP-D3(BJ)": 12.44, "CCSD(T)": 12.56}, "agreement": "They agree on its sign, and span 0.19 eV (2% of ωB97M-V's).", "of_which_eV": {"zero-point": -0.08, "spin–orbit": -0.08}, "dissociation_energy_of_HfCp(NMe2)⁺_into_these_in_ωB97M-V_eV": 6.96}, {"dissociative attachment": "e⁻ + HfCp(NMe2) → Hf(NMe2) + Cp⁻", "eV": {"ωB97M-V": 2.4, "PBE0-D3(BJ)": 2.43, "r²SCAN-D4": 2.48, "B2GP-PLYP-D3(BJ)": 2.42, "CCSD(T)": 2.36}, "agreement": "They agree on its sign, and span 0.12 eV (5% of ωB97M-V's).", "of_which_eV": {"zero-point": -0.15, "spin–orbit": -0.08}, "dissociation_energy_of_HfCp(NMe2)⁻_into_these_in_ωB97M-V_eV": 2.67}, {"ion pair": "e⁻ + HfCp(NMe2) → Hf(NMe2)⁺ + Cp⁻ + e⁻", "eV": {"ωB97M-V": 8.3, "PBE0-D3(BJ)": 8.33, "r²SCAN-D4": 8.36, "B2GP-PLYP-D3(BJ)": 8.22, "CCSD(T)": 8.29}, "agreement": "They agree on its sign, and span 0.14 eV (2% of ωB97M-V's).", "of_which_eV": {"zero-point": -0.14, "spin–orbit": 0.03}}]}, {"parts": [{"species": "HfCp", "name": "(cyclopentadienyl)hafnium", "spins": {"HfCp": "doublet", "HfCp⁺": "singlet", "HfCp⁻": "triplet"}, "in_ωB97M-V_eV": {"adiabatic ionisation energy": 5.97, "adiabatic electron affinity": 0.23}}, {"species": "NMe2", "name": "dimethylaminyl radical", "spins": {"NMe2": "doublet", "NMe2⁺": "singlet", "NMe2⁻": "singlet"}, "in_ωB97M-V_eV": {"adiabatic ionisation energy, to NMe2⁺ (rearranged)": 5.76, "adiabatic electron affinity": 0.47}, "notes": ["NMe2⁺ has 1 stretched or broken C–H bond (1.97 Å) and 1 new N–H contact at a bonding distance (1.02 Å).", "In the search's def2-SVP, the lowest form with the neutral's bonds is a triplet 3.2 eV higher, which may not be a minimum."]}], "thresholds": [{"bond dissociation energy at 0 K": "HfCp(NMe2) → HfCp + NMe2", "eV": {"ωB97M-V": 3.85, "PBE0-D3(BJ)": 3.77, "r²SCAN-D4": 3.76, "B2GP-PLYP-D3(BJ)": 3.97, "CCSD(T)": 3.82}, "agreement": "They agree on its sign, and span 0.21 eV (5% of ωB97M-V's).", "of_which_eV": {"zero-point": -0.12, "spin–orbit": -0.06}}, {"dissociative ionisation": "e⁻ + HfCp(NMe2) → HfCp⁺ + NMe2 + 2 e⁻", "eV": {"ωB97M-V": 9.82, "PBE0-D3(BJ)": 9.67, "r²SCAN-D4": 9.66, "B2GP-PLYP-D3(BJ)": 9.9, "CCSD(T)": 9.99}, "agreement": "They agree on its sign, and span 0.33 eV (3% of ωB97M-V's).", "of_which_eV": {"zero-point": -0.1, "spin–orbit": 0.01}, "dissociation_energy_of_HfCp(NMe2)⁺_into_these_in_ωB97M-V_eV": 4.28}, {"dissociative ionisation": "e⁻ + HfCp(NMe2) → HfCp + NMe2⁺ (rearranged) + 2 e⁻", "eV": {"ωB97M-V": 9.61, "PBE0-D3(BJ)": 9.66, "r²SCAN-D4": 9.75, "B2GP-PLYP-D3(BJ)": 9.7, "CCSD(T)": 9.55}, "agreement": "They agree on its sign, and span 0.20 eV (2% of ωB97M-V's).", "of_which_eV": {"zero-point": 0.03, "spin–orbit": -0.06}, "dissociation_energy_of_HfCp(NMe2)⁺_into_these_in_ωB97M-V_eV": 4.07}, {"dissociative attachment": "e⁻ + HfCp(NMe2) → HfCp⁻ + NMe2", "eV": {"ωB97M-V": 3.63, "PBE0-D3(BJ)": 3.28, "r²SCAN-D4": 3.22, "B2GP-PLYP-D3(BJ)": 3.68, "CCSD(T)": 3.43}, "agreement": "They agree on its sign, and span 0.46 eV (13% of ωB97M-V's).", "of_which_eV": {"zero-point": -0.17, "spin–orbit": 0.01}, "dissociation_energy_of_HfCp(NMe2)⁻_into_these_in_ωB97M-V_eV": 3.89}, {"dissociative attachment": "e⁻ + HfCp(NMe2) → HfCp + NMe2⁻", "eV": {"ωB97M-V": 3.39, "PBE0-D3(BJ)": 3.37, "r²SCAN-D4": 3.36, "B2GP-PLYP-D3(BJ)": 3.51, "CCSD(T)": 3.31}, "agreement": "They agree on its sign, and span 0.20 eV (6% of ωB97M-V's).", "of_which_eV": {"zero-point": -0.2, "spin–orbit": -0.06}, "dissociation_energy_of_HfCp(NMe2)⁻_into_these_in_ωB97M-V_eV": 3.66}, {"ion pair": "e⁻ + HfCp(NMe2) → HfCp⁺ + NMe2⁻ + e⁻", "eV": {"ωB97M-V": 9.36, "PBE0-D3(BJ)": 9.28, "r²SCAN-D4": 9.26, "B2GP-PLYP-D3(BJ)": 9.44, "CCSD(T)": 9.47}, "agreement": "They agree on its sign, and span 0.21 eV (2% of ωB97M-V's).", "of_which_eV": {"zero-point": -0.17, "spin–orbit": 0.01}}]}], "notes": ["In ωB97M-V the lowest dissociative ionisation here is e⁻ + HfCp(NMe2) → HfCp + NMe2⁺ (rearranged) + 2 e⁻, at 9.61 eV. Another is lower in r²SCAN-D4.", "Of the thresholds given, the lowest whose ion keeps its own bonds is e⁻ + HfCp(NMe2) → HfCp⁺ + NMe2 + 2 e⁻, at 9.82 eV.", "In ωB97M-V the lowest dissociative attachment here is e⁻ + HfCp(NMe2) → Hf(NMe2) + Cp⁻, at 2.40 eV. It's the lowest in the other methods too."]}, "structures": [{"species": "HfCp(NMe2)", "spin": "singlet", "⟨S²⟩_in_ωB97M-V": 0.33, "spins_relaxed": ["singlet", "triplet"], "electronic_energies_of_other_low_spins_over_this_one_eV": {"triplet": {"ωB97M-V": 0.31, "PBE0-D3(BJ)": 0.05, "r²SCAN-D4": -0.01, "B2GP-PLYP-D3(BJ)": 0.16}}, "starts_relaxed": {"by the learned potential": 66, "by DFT": 3}, "in_ωB97X-D3(BJ)": {"parts": [{"part": "Hf", "count": 1, "Hirshfeld_charge_e": 0.33, "Hirshfeld_spin": 0.0}, {"part": "Cp", "count": 1, "distances_Å": {"Hf–C": [2.531, 2.533, 2.544, 2.547, 2.563]}, "Hirshfeld_charge_e": -0.12, "Hirshfeld_spin": 0.0}, {"part": "NMe2", "count": 1, "distances_Å": {"Hf–N": 2.039}, "Hirshfeld_charge_e": -0.21, "Hirshfeld_spin": 0.0}], "angles_degrees": {"Cp–Hf–N": [178]}, "zero_point_energy_eV": 4.51, "atoms_Å": "Hf 0.000 0.000 0.000; C -1.543 2.007 0.252; C -1.104 1.995 -1.098; C -1.651 0.847 -1.724; C -2.426 0.151 -0.761; C -2.366 0.873 0.455; H -1.304 2.766 0.997; H -0.473 2.747 -1.573; H -1.514 0.558 -2.766; H -2.985 -0.769 -0.932; H -2.857 0.598 1.388; C 2.828 -0.488 1.178; N 1.684 -1.046 0.479; C 1.894 -2.446 0.156; H 3.020 -1.019 2.132; H 3.750 -0.555 0.567; H 2.665 0.575 1.418; H 1.024 -2.864 -0.377; H 2.781 -2.586 -0.493; H 2.048 -3.055 1.069"}}, {"species": "HfCp(NMe2)⁺", "spin": "doublet", "⟨S²⟩_in_ωB97M-V": 0.75, "starts_relaxed": {"by the learned potential": 22, "by DFT": 3}, "in_ωB97X-D3(BJ)": {"parts": [{"part": "Hf", "count": 1, "Hirshfeld_charge_e": 0.71, "Hirshfeld_spin": 0.87}, {"part": "Cp", "count": 1, "distances_Å": {"Hf–C": [2.431, 2.432, 2.435, 2.437, 2.438]}, "Hirshfeld_charge_e": 0.19, "Hirshfeld_spin": 0.11}, {"part": "NMe2", "count": 1, "distances_Å": {"Hf–N": 1.954}, "Hirshfeld_charge_e": 0.1, "Hirshfeld_spin": 0.02}], "angles_degrees": {"Cp–Hf–N": [113]}, "zero_point_energy_eV": 4.562, "atoms_Å": "Hf 0.000 0.000 0.000; C -2.301 -0.769 0.239; C -2.314 0.646 0.378; C -1.928 1.206 -0.871; C -1.658 0.140 -1.773; C -1.898 -1.080 -1.083; H -2.550 -1.486 1.021; H -2.606 1.198 1.272; H -1.847 2.272 -1.097; H -1.358 0.236 -2.817; H -1.778 -2.080 -1.501; C 1.958 -1.422 0.924; N 0.579 -1.771 0.589; C 0.240 -3.163 0.812; H 2.190 -1.560 1.993; H 2.700 -1.957 0.307; H 2.165 -0.328 0.728; H -0.808 -3.337 0.536; H 0.877 -3.827 0.203; H 0.371 -3.435 1.873"}}, {"species": "HfCp(NMe2)⁻", "spin": "doublet", "⟨S²⟩_in_ωB97M-V": 0.76, "spins_relaxed": ["doublet", "quartet"], "electronic_energies_of_other_low_spins_over_this_one_eV": {"quartet": {"ωB97M-V": 0.64, "PBE0-D3(BJ)": 0.26, "r²SCAN-D4": 0.2, "B2GP-PLYP-D3(BJ)": 0.52}}, "starts_relaxed": {"by the learned potential": 44, "by DFT": 6}, "in_ωB97X-D3(BJ)": {"parts": [{"part": "Hf", "count": 1, "Hirshfeld_charge_e": 0.02, "Hirshfeld_spin": 0.79}, {"part": "Cp", "count": 1, "distances_Å": {"Hf–C": [2.481, 2.505, 2.553, 2.591, 2.627]}, "Hirshfeld_charge_e": -0.56, "Hirshfeld_spin": 0.21}, {"part": "NMe2", "count": 1, "distances_Å": {"Hf–N": 2.091}, "Hirshfeld_charge_e": -0.47, "Hirshfeld_spin": 0.0}], "angles_degrees": {"Cp–Hf–N": [173]}, "zero_point_energy_eV": 4.436, "atoms_Å": "Hf 0.000 0.000 0.000; C -1.750 1.690 0.601; C -1.449 2.012 -0.752; C -1.883 0.947 -1.568; C -2.443 -0.054 -0.740; C -2.371 0.401 0.612; H -1.579 2.332 1.465; H -0.947 2.916 -1.099; H -1.747 0.878 -2.648; H -2.866 -0.999 -1.080; H -2.779 -0.110 1.483; C 3.039 -0.284 0.713; N 1.768 -0.952 0.583; C 1.875 -2.348 0.922; H 3.440 -0.341 1.752; H 3.816 -0.718 0.043; H 2.945 0.785 0.455; H 0.898 -2.849 0.820; H 2.593 -2.890 0.263; H 2.221 -2.502 1.971"}}], "notes_on_the_results": {"doubts": ["In ωB97M-V, HfCp(NMe2) is a mixture of spins (⟨S²⟩ is 0.33, against 0.00 for a pure singlet), and no energy is corrected for that.", "In the reference determinant of B2GP-PLYP-D3(BJ), HfCp(NMe2)⁻ is a mixture of spins (⟨S²⟩ is 0.97, against 0.75 for a pure doublet), which makes B2GP-PLYP-D3(BJ) less sure.", "In the reference determinant of CCSD(T), Hf(NMe2)⁺ is a mixture of spins (⟨S²⟩ is 0.42, against 0.00 for a pure singlet), which makes CCSD(T) less sure.", "In the reference determinant of CCSD(T), HfCp is a mixture of spins (⟨S²⟩ is 0.97, against 0.75 for a pure doublet), which makes CCSD(T) and B2GP-PLYP-D3(BJ) less sure.", "The methods disagree on the spin of HfCp⁺: the triplet is lower in PBE0-D3(BJ) and r²SCAN-D4, by up to 0.08 eV. The relaxed HfCp⁺ is taken as the singlet in every method.", "In ωB97M-V, HfCp⁺ is a mixture of spins (⟨S²⟩ is 0.61, against 0.00 for a pure singlet), and no energy is corrected for that.", "In the reference determinant of CCSD(T), HfCp⁻ is a mixture of spins (⟨S²⟩ is 2.22, against 2.00 for a pure triplet), which makes CCSD(T) and B2GP-PLYP-D3(BJ) less sure.", "In the reference determinant of B2GP-PLYP-D3(BJ), HfCp(NMe2)⁻ at the neutral's structure is a mixture of spins (⟨S²⟩ is 1.05, against 0.75 for a pure doublet), which makes B2GP-PLYP-D3(BJ) less sure.", "In ωB97M-V, HfCp(NMe2) at the anion's structure is a mixture of spins (⟨S²⟩ is 0.41, against 0.00 for a pure singlet), and no energy is corrected for that."]}, "run_times": ["search over shapes, conformers and spins, with the learned potential OrbMol-v2, 2 runs (11 to 20 atoms): 37 to 165 s each on 4 vCPUs (AMD EPYC).", "ωB97X-D3(BJ) relaxations of a neutral species, with its vibrations, and its single points in four functionals and with spin–orbit coupling, and its ions at that structure, its Hartree–Fock orbitals and its dipole in small fields, in PySCF (20 atoms): 1,691 s on 16 vCPUs (Intel Xeon).", "CCSD(T) in a quadruple-zeta basis, in PySCF, 3 runs (20 atoms): 8,632 to 10,022 s each on 32 vCPUs (AMD EPYC).", "CCSD(T) in a quadruple-zeta basis, in PySCF, with no result as it ran out of memory, 3 runs: 2,976 to 4,574 s each on 32 vCPUs (AMD EPYC, Intel Xeon).", "CCSD(T) in a quadruple-zeta basis, in PySCF, 2 runs (20 atoms): 9,003 to 14,866 s each on 60 vCPUs (AMD EPYC, Intel Xeon).", "search over the ions' shapes, conformers and spins, with the learned potential OrbMol-v2, 5 runs (9 to 20 atoms): 28 to 119 s each on 4 vCPUs (AMD EPYC).", "ωB97X-D3(BJ) relaxations of a cation, with its vibrations, and its single points in four functionals and with spin–orbit coupling, in PySCF (20 atoms): 1,704 s on 16 vCPUs (AMD EPYC).", "ωB97X-D3(BJ) relaxations of an anion, with its vibrations, and its single points in four functionals and with spin–orbit coupling, in PySCF (20 atoms): 2,692 s on 16 vCPUs (AMD EPYC).", "CCSD(T) in a quadruple-zeta basis, in PySCF, with no result as it passed its time limit: 21,604 s on 60 vCPUs (AMD EPYC).", "ωB97X-D3(BJ) relaxations of a neutral species, with its vibrations, and its single points in four functionals and with spin–orbit coupling, and its ions at that structure, its Hartree–Fock orbitals and its dipole in small fields, in PySCF, 3 runs (9 to 10 atoms): 333 to 1,559 s each on 4 vCPUs (AMD EPYC).", "CCSD(T) in a quadruple-zeta basis, in PySCF, 6 runs (10 atoms): 145 to 1,065 s each on 8 vCPUs (AMD EPYC, Intel Xeon).", "ωB97X-D3(BJ) relaxations of a cation, with its vibrations, and its single points in four functionals and with spin–orbit coupling, in PySCF, 3 runs (9 to 10 atoms): 185 to 953 s each on 4 vCPUs (AMD EPYC, Intel Xeon).", "ωB97X-D3(BJ) relaxations of an anion, in PySCF (10 atoms): 1,849 s on 4 vCPUs (AMD EPYC).", "ωB97X-D3(BJ) relaxations of an anion, with its vibrations, and its single points in four functionals and with spin–orbit coupling, in PySCF, 2 runs (9 to 10 atoms): 236 to 441 s each on 4 vCPUs (AMD EPYC).", "ωB97X-D3(BJ) relaxations of a neutral species, with its vibrations, and its single points in four functionals and with spin–orbit coupling, and its ions at that structure, its Hartree–Fock orbitals and its dipole in small fields, in PySCF (11 atoms): 1,444 s on 8 vCPUs (AMD EPYC).", "CCSD(T) in a quadruple-zeta basis, in PySCF, 6 runs (11 atoms): 1,171 to 2,262 s each on 16 vCPUs (AMD EPYC, Intel Xeon).", "ωB97X-D3(BJ) relaxations of a cation, with its vibrations, and its single points in four functionals and with spin–orbit coupling, in PySCF (11 atoms): 960 s on 8 vCPUs (AMD EPYC).", "ωB97X-D3(BJ) relaxations of an anion, with its vibrations, and its single points in four functionals and with spin–orbit coupling, in PySCF (11 atoms): 1,619 s on 8 vCPUs (AMD EPYC).", "CCSD(T) in a quadruple-zeta basis, in PySCF, 3 runs (9 atoms): 47 to 250 s each on 4 vCPUs (AMD EPYC, Intel Xeon).", "a repeat of two charges' ωB97M-V single points, for the orbital between them, in PySCF, 3 runs (20 atoms): 217 to 266 s each on 16 vCPUs (AMD EPYC)."]}